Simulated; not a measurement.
{"formula": "BaVS3", "space_group": "Cc", "property": "lattice thermal conductivity", "of": {"temperature_K": 600}, "method": {"name": "the phonons' Boltzmann equation with three-phonon, four-phonon and isotope scattering but none by spins, and wave-like tunnelling between branches, on forces from r²SCAN", "program": "The DFT code, phono3py 4.13 and FourPhonon 1.3, with our own scripts for the force constants", "known_error": "In our test of r²SCAN near 300 K on 7 crystals with such strongly damped phonons, it was typically a factor of 1.4 from the measured value, and mostly too low. None of those was a metal or a magnet, or held hydrogen."}, "notes": ["The crystal is taken as perfectly ordered, and any mixing of its elements on one kind of site, as in a solid solution, would usually lower the conductivity, and greatly if their masses differ widely.", "The conductivity is a mean over directions, for the perfect lattice as it is at 0 K, whether or not that survives to this temperature.", "The force constants were fitted to the forces in 70 randomly displaced supercells, with Born charges found by perturbation theory with PBEsol+U, on the crystal as relaxed in that, with a U of 2.4 eV on V.", "The strongest bonds set the cubic forces' share, which says little of a loosely held atom.", "The carriers' medians are weighted by the heat that each mode carries, and that of the free path needn't be the product of the other two. These medians follow whichever modes still carry the heat, so more scattering can raise them.", "The carriers' speed along a direction is only its part that way, and the figures that name no direction are of the mean.", "Branches are counted from the lowest at each wavevector.", "The phonons' mesh has 990 wavevectors, and a listed mode's share of the heat is that of all its equivalent wavevectors together. The modes nearest Γ also stand for the longer waves that the mesh misses, so their shares, and those of the lowest frequencies, depend on the mesh. The four-phonon rates are sampled at random, so the lifetime and share of a mode that is scattered mostly that way can be far off.", "Tunnelling between branches is in the conductivity, and is left out of the shares of the heat and of the medians.", "An element's sites are numbered in the order in which the structure lists them.", "The heat capacity and the diffusivity too are the vibrations' alone.", "Wavevectors q are in the reciprocal axes of the conventional cell.", "The remaining notes are on the crystal's structure and ground state.", "r²SCAN can choose the wrong magnetic order, or give one to a crystal that really has none."], "caution": "Some of these results are doubtful; see the notes after them.", "values": {"conductivity_W_per_m_K": 0.67, "conductivity_by_axis_W_per_m_K": {"a": 0.48, "b": 0.5, "c": 1.0}, "isotopically_pure_conductivity_W_per_m_K": 0.67, "conductivity_in_100_nm_grains_W_per_m_K": 0.62, "conductivity_by_axis_within_one_100_nm_grain_W_per_m_K": {"a": 0.43, "b": 0.46, "c": 0.96}, "frequency_below_which_heat_is_carried_in_100_nm_grains_cm-1": {"50%": 46, "90%": 282}, "percent_of_heat_by_the_lowest_three_branches_in_100_nm_grains": 54, "lattice_thermal_diffusivity_mm2_per_s": 0.39, "isochoric_heat_capacity_MJ_per_m3_K": 1.7, "heat_carriers": {"median_free_path_nm": 3.4, "median_speed_km_per_s": 1.9, "median_lifetime_ps": 2.0, "percent_of_heat_capacity_that_carries_half_the_heat": 1.4}, "heat_carriers_along_the_best_direction": {"median_speed_km_per_s": 1.5, "median_lifetime_ps": 0.77, "percent_of_heat_capacity_that_carries_half_the_heat": 2.6}, "heat_carriers_along_the_worst_direction": {"median_speed_km_per_s": 1.5, "median_lifetime_ps": 3.7, "percent_of_heat_capacity_that_carries_half_the_heat": 0.28}, "frequency_below_which_heat_is_carried_cm-1": {"50%": 40, "90%": 270}, "percent_of_heat_by_frequency_cm-1": {"0 to 50": 57, "50 to 100": 12, "100 to 150": 6, "150 to 200": 9, "200 to 250": 4, "250 to 300": 3, "300 to 350": 4, "over 350": 5}, "percent_of_heat_by_branch": {"1": 22, "2": 20, "3": 17, "4": 2, "5": 2, "6": 2, "7 to 30": 35}, "modes_that_carry_the_most_heat": [{"branch": 3, "at": "q = (0, 0, 1/11)", "equivalent_wavevectors": 2, "frequency_cm-1": 25, "speed_km_per_s": 4.6, "lifetime_ps": 9.1, "percent_of_heat": 2.5}, {"branch": 3, "at": "q = (1/9, 0, 0)", "equivalent_wavevectors": 2, "frequency_cm-1": 22, "speed_km_per_s": 3.9, "lifetime_ps": 9.6, "percent_of_heat": 2.0}, {"branch": 1, "at": "q = (1/9, 0, 0)", "equivalent_wavevectors": 2, "frequency_cm-1": 11, "speed_km_per_s": 2.6, "lifetime_ps": 20, "percent_of_heat": 1.7}, {"branch": 2, "at": "q = (1/9, 0, 0)", "equivalent_wavevectors": 2, "frequency_cm-1": 14, "speed_km_per_s": 2.4, "lifetime_ps": 20, "percent_of_heat": 1.6}, {"branch": 3, "at": "q = (0, 1/5, 1/11)", "equivalent_wavevectors": 4, "frequency_cm-1": 31, "speed_km_per_s": 3.9, "lifetime_ps": 4.3, "percent_of_heat": 1.6}, {"branch": 1, "at": "q = (0, 1/5, 1/11)", "equivalent_wavevectors": 4, "frequency_cm-1": 15, "speed_km_per_s": 2.2, "lifetime_ps": 14, "percent_of_heat": 1.6}, {"branch": 1, "at": "q = (0, 0, 1/11)", "equivalent_wavevectors": 2, "frequency_cm-1": 9, "speed_km_per_s": 1.8, "lifetime_ps": 37, "percent_of_heat": 1.5}, {"branch": 3, "at": "q = (1/9, 1/5, 0)", "equivalent_wavevectors": 4, "frequency_cm-1": 32, "speed_km_per_s": 3.7, "lifetime_ps": 4.4, "percent_of_heat": 1.5}], "heat_capacity_weighted_anharmonic_linewidth_percent_of_frequency": 7.0, "cubic_forces_at_classical_thermal_displacements_percent_of_harmonic": 26, "four_phonon_percent_of_heat_carrying_phonons_scattering": 18, "tunnelling_percent_of_conductivity": 28}, "structure": {"cell": {"a": 6.882, "b": 11.819, "c": 5.922, "beta": 99.84}, "sites": [["Ba", "4a", 0, 0.1703, 0], ["V", "4a", 0.0161, 0.457, 0.6855], ["S", "4a", 0.017, 0.2975, 0.5146], ["S", "4a", 0.2461, 0.4381, 0.0302], ["S", "4a", 0.2834, 0.0593, 0.4337]], "relaxed_in": "r²SCAN", "starting_structure": "a calculated one from the Materials Project"}, "ground_state": {"method": "r²SCAN", "program": "dft", "energy_above_hull_meV_per_atom": 6, "magnetic_order": "ferromagnetic"}, "notes_on_the_results": {"notes": ["The forces are those of the ferromagnetic state that was calculated, at 0 K. Its spins then have less symmetry than the crystal, so the fit averages the force constants over their domains, and misses the harmonic forces by 1.0%. Heat that the spins carry is left out, and so is their scattering of phonons. That scattering would lower the lattice's part, above all where the spins are disordered. In our test at 300 K, MnF₂, MnO and MnTe, and NiO and Fe₂O₃ with a U, came out at 0.7 to 1.4 times their measured conductivities, but Cr₂O₃ at 3.4 times.", "The conductivity would be 17% higher without four-phonon scattering, and unchanged in the relaxation-time approximation.", "Our own correction for the longest sound waves, which phono3py's mesh samples poorly, gives 8% of the conductivity.", "The grains' walls are taken to scatter every phonon. The conductivity in grains includes 0.19 W/(m K) of tunnelling, which was calculated again with the walls' scattering added to the modes' widths. The values by axis within one grain include tunnelling.", "Tunnelling isn't calculated again for the mean values without four-phonon scattering and with one isotope of each element, but is held at 0.19 W/(m K).", "By the fitted force constants, the lowest optical mode at Γ is 50 cm⁻¹, with 76% of its kinetic energy on Ba and 21% on S (15% on S1); and the lowest mode of the waves that double the cell, at q = (1/2, 1/2, 0), is 38 cm⁻¹, with 47% of its kinetic energy on Ba, 35% on S (14% on S3 and 13% on S1) and 18% on V. Under 40 cm⁻¹ the fit can be off by tens of cm⁻¹, and can hide a weak instability. A mode can be low because its atoms are heavy, so these shares needn't show which atom is held most loosely.", "At 600 K its phonons are strongly damped. Heat then also shifts their frequencies, which is left out, and can change the value by a third or more.", "A separate calculation of its harmonic spectrum, by frozen waves, found no imaginary mode at its own wavevectors.", "The remaining notes are on the crystal's structure and ground state.", "The crystal's relaxation began in space group C222_1 with 10 atoms in the primitive cell, and didn't keep that symmetry.", "Without a U, the gap in r²SCAN of a compound with moments on an open d shell can be several times too narrow."]}, "run_times": {"this_property": ["Drawing of randomly displaced supercells: 2 s on 4 vCPUs (Intel Xeon).", "r²SCAN single point, 74 runs (spin-polarised): from 17 s (60 atoms, 4 k-points) to 89 s (100 atoms, 2×2×2 k-mesh) on 16 vCPUs (AMD EPYC), summing to 53 min.", "PBEsol+U single point, 4 runs (20 atoms, spin-polarised): from 15 s (12 k-points, light settings) to 42 s (24 k-points) on 4 vCPUs (AMD EPYC), summing to 1.8 min.", "PBEsol+U single point, 2 runs (spin-polarised): 20 s (10 atoms, 210 k-points) and 40 s (20 atoms, 96 k-points) on 16 vCPUs (AMD EPYC).", "PBEsol+U search for the lowest filling of the orbitals, 2 runs (20 atoms, spin-polarised, light settings): 27 s (12 k-points) and 53 s (8 k-points) on 4 vCPUs (AMD EPYC).", "PBEsol+U relaxation, 2 runs (20 atoms, spin-polarised): 41 s (60 k-points, 3 steps) and 43 s (24 k-points, 11 steps) on 16 vCPUs (AMD EPYC).", "PBEsol+U single point with band energies, 2 runs (10 atoms, 210 k-points, spin-polarised): 22 s (bands at 24 k-points) and 42 s (bands at 315 k-points) on 16 vCPUs (AMD EPYC).", "PBEsol+U DFPT permittivity and Born charges with their ground state (10 atoms, 210 k-points, further k-points of its own for the field's response, spin-polarised): 4.3 min on 16 vCPUs (AMD EPYC).", "phono3py and FourPhonon, phonon Boltzmann transport with three-phonon scattering and randomly sampled four-phonon processes, after a fit of force constants to given forces (10 atoms, 990 three-phonon q-points): 6.0 min on 16 vCPUs (AMD EPYC).", "Together these used 18 vCPU-hours."]}}